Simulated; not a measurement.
{"formula": "CuGaS2", "space_group": "I-42d", "property": "point defect", "of": {"defect": "Si on Ga's site"}, "method": {"name": "DD-RSH-CAM supercell at one k-point, with the atoms held where r²SCAN left them after a search in PBEsol, and corrected for its size", "program": "VASP 6.6.1, with our DFT code for the band gap and the permittivities, and pydefect 0.10.1 for the correction", "known_error": "Seventeen donors' levels were 0.19 eV from measured ones on average, but the six deeper than 0.1 eV were 0.4 off and the worst 1.7."}, "notes": ["Charges from +1 to −1 were calculated, in a supercell of 48 atoms whose images lie 9.9 Å apart. There, at one mean-value k-point, away from Γ, VASP relaxed nine defect structures with PBEsol, and then, with r²SCAN, the best at each charge that the defect held. A relaxation stops, often at its first step in the second functional, once it is predicted to gain under 4 meV more in the first or 8 meV in the second, and that gain is counted. One that runs out of steps may have up to 50 meV left. The size correction (after Kumagai and Oba) uses a static permittivity of 9.5 to 10.2 by axis.", "Only the nearest neighbours are listed, so longer bonds may be left out.", "The remaining notes are on the crystal's structure and ground state.", "r²SCAN puts Cu's and Ag's filled d levels too high, so such a compound's gap is typically 0.6 to 1.1 eV too narrow, and can close."], "caution": "Some of these results are doubtful; see the notes after them.", "structure": {"cell": {"a": 5.319, "c": 10.511}, "sites": [["Cu", "4a", 0, 0, 0], ["Ga", "4b", 0, 0, 0.5], ["S", "8d", 0.25, 0.25, 0.125]], "relaxed_in": "r²SCAN", "starting_structure": "a measured one from the Crystallography Open Database"}, "values": {"host_band_gap_eV": 2.76, "stable_charges": null, "transition_levels": [{"charges": "+1/-1", "above_valence_band_eV": null, "below_conduction_band_eV": null}]}, "ground_state": {"method": "r²SCAN", "program": "our DFT code", "energy_above_hull_meV_per_atom": 0, "magnetic_order": "none"}, "notes_on_the_results": {"notes": ["VASP then ran DD-RSH-CAM on three of the defect's structures and on the perfect cell, with the atoms held. Those are the states that were stable in r²SCAN or might become so, and the hybrid hasn't tested any other charge. The valence-band top is the perfect cell's highest level, moved by r²SCAN's step from its k-point to the true top, and the gap of 2.8 eV is DD-RSH-CAM's by our DFT code. DD-RSH-CAM's share of exact exchange falls from 100% at short range to 14% at long range, which is the inverse of the crystal's electronic permittivity, and is half way between at 0.4 Å. In our tests DD-RSH-CAM gives Cu₂O its measured gap, but makes those of CuCl, CuBr and CuI 0.5 to 0.8 eV too wide.", "As the Fermi level rises through the gap, the defect's charge seems to go from +1 to −1. (+1/−1) isn't settled: at a charge of 0, the search for a trapped electron found only one that has at most a quarter of its orbital on any one atom, and whose depth this method can't give. Whatever that state's energy, the charges +1 and −1 cross 2.68 eV above the valence-band top and 0.09 eV below the conduction-band bottom, so the donor level is at least that deep. The charge of −1 may not be stable at all, since the state at a charge of 0 may lie lower.", "Counting from the valence-band top, the study from r²SCAN's energies, in HSE06's gap of 2.1 eV, has (+1/−1) unsettled at 2.12 eV.", "At a charge of +1, it has 4 S at 2.17 Å, where Ga had 4 S at 2.29 Å. At a charge of −1, it has 3 S at 2.28 to 2.33 Å, 2 Cu at 2.61 to 2.69 Å and 1 Ga at 2.77 Å, where Ga had 4 S at 2.29 Å, and lies 1.4 Å off the site.", "These further numbers aren't settled. By DD-RSH-CAM's own states, at +1, 0 and −1, (+1/0) lies 0.08 eV inside the conduction band."]}, "run_times": {"this_property": ["Our DFT code, r²SCAN DFPT permittivity and Born charges with their ground state (8 atoms, 147 k-points, 147-point k-mesh for the density and further k-points of its own for the field's response): 19 s on 16 vCPUs (AMD EPYC).", "Our DFT code, RPA@r²SCAN dielectric matrix at one q-point with its ground state (8 atoms, 4 k-points, 1,334 empty bands, 150 eV screening cutoff): 16 s on 16 vCPUs (AMD EPYC).", "Our DFT code, DD-RSH-CAM single point (8 atoms, 5×5×5 k-mesh): 39 s on 16 vCPUs (AMD EPYC).", "Our DFT code, r²SCAN single point (8 atoms, 75 k-points): 6 s on 4 vCPUs (AMD EPYC).", "Our DFT code, HSE06 single point (8 atoms, 5×5×5 k-mesh): 29 s on 16 vCPUs (AMD EPYC).", "Our DFT code, r²SCAN single point with band energies (8 atoms, 147 k-points, bands at 4 k-points): 5 s on 4 vCPUs (AMD EPYC).", "Our DFT code, r²SCAN DFPT Γ-point phonons, permittivity and Born charges with their ground state (8 atoms, 147 k-points, 147-point k-mesh for the density and further k-points of its own for the field's response): 31 s on 16 vCPUs (AMD EPYC).", "pydefect, finite-size charge corrections, 17 runs: 2 to 3 s each on 4 vCPUs, summing to 44 s.", "Its runs, timed or not, include those on the perfect crystal, and the semilocal search for the defect's structures."]}}